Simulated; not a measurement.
{"formula": "Rb2K3NaCl6", "space_group": "C2/m", "property": "electric field gradients and quadrupole couplings", "method": {"name": "r²SCAN+rVV10", "program": "dft", "known_error": "In our tests on 74 crystals, 83 quadrupole couplings of various elements lay typically 10% from the measured ones, and within 25% four times in five, though small ones can be far off."}, "notes": ["The gradients are for atoms at rest. Vzz is the tensor's principal value of largest size. A coupling is the size of eQVzz/h, for the isotope's tabulated quadrupole moment Q (Stone, IAEA, INDC(NDS)-0833, 2021). A site's number counts its element's sites in the structure's order.", "The remaining notes are on the crystal's structure and ground state.", "The gap of a halide in r²SCAN+rVV10 is typically 25 to 35% too narrow, by our tests."], "caution": "Some of these results are doubtful; see the notes after them.", "structure": {"cell": {"a": 7.686, "b": 13.288, "c": 7.611, "beta": 109.7}, "sites": [["Rb", "4g", 0, 0.1663, 0], ["K", "2c", 0, 0, 0.5], ["K", "4h", 0, 0.3302, 0.5], ["Na", "2b", 0, 0.5, 0], ["Cl", "4i", 0.2764, 0, 0.2457], ["Cl", "8j", 0.2386, 0.3449, 0.2501]], "relaxed_in": "r²SCAN+rVV10", "starting_structure": "a calculated one from the Alexandria database"}, "values": {"sites": {"Rb": {"Vzz_1e21_V_per_m2": 1.08, "asymmetry": 0.04, "isotope": "87Rb", "quadrupole_coupling_size_MHz": 3.5, "highest_NQR_line_MHz": 1.75}, "K1": {"Vzz_1e21_V_per_m2": 1.76, "asymmetry": 0.68, "isotope": "39K", "quadrupole_coupling_size_MHz": 2.57, "highest_NQR_line_MHz": 1.38}, "K2": {"Vzz_1e21_V_per_m2": -0.75, "asymmetry": 0.83, "isotope": "39K", "quadrupole_coupling_size_MHz": 1.1, "highest_NQR_line_MHz": 0.608}, "Na": {"Vzz_1e21_V_per_m2": -0.21, "asymmetry": 0.49, "isotope": "23Na", "quadrupole_coupling_size_MHz": 0.518, "highest_NQR_line_MHz": 0.269}, "Cl1": {"Vzz_1e21_V_per_m2": 1.67, "asymmetry": 0.55, "Vzz_axis": "towards a neighbouring Na", "isotope": "35Cl", "quadrupole_coupling_size_MHz": 3.31, "highest_NQR_line_MHz": 1.73}, "Cl2": {"Vzz_1e21_V_per_m2": 1.63, "asymmetry": 0.33, "Vzz_axis": "along its bonds to K and Na", "isotope": "35Cl", "quadrupole_coupling_size_MHz": 3.22, "highest_NQR_line_MHz": 1.64}}}, "ground_state": {"method": "r²SCAN+rVV10", "program": "dft", "energy_above_hull_meV_per_atom": 26, "magnetic_order": "none"}, "notes_on_the_results": {"notes": ["By Löwdin's projections, Cl1's p orbital along the axis of Vzz holds 1.93 electrons, and the two across it 1.94 each on average; Cl2's p orbital along the axis of Vzz holds 1.93 electrons, and the two across it 1.94 each on average. These counts move charge from anions to cations, so they compare only between sites with like neighbours, and to about 0.03 electron. In our tests an imbalance of under 0.2 electron followed the gradient poorly.", "Where the asymmetry is near 1, Vzz's sign and axis say little."]}, "run_times": {"this_property": ["r²SCAN+rVV10 single point with electric field gradients (12 atoms, 5×5×5 k-mesh): 4 s on 16 vCPUs (AMD EPYC).", "r²SCAN+rVV10 single point (12 atoms, 5×5×5 k-mesh): 5 s on 16 vCPUs (AMD EPYC).", "Together these used 2.4 vCPU-minutes."]}}